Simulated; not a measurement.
{"property": "adsorption energy", "adsorbate": "C4F8", "adsorbate_name": "octafluorocyclobutane", "adsorbate_formula": "C4F8", "surface": "bare bixbyite Y₂O₃(111)", "series": ["Adsorption of the fluorocarbons on bare bixbyite Y₂O₃(111), changing the carbon frame", "Adsorption of C4F8 on bare oxides, changing the oxide", "Adsorption of C4F8 on bixbyite Y₂O₃(111), changing how the surface is ended"], "definition": "The energy of the slab with one adsorbate, less those of the relaxed clean slab and the free adsorbate, so that a negative one means binding. It has no zero-point, thermal or spin–orbit term.", "method": "Plane-wave PAW DFT, with a dipole correction and Gaussian smearing of 0.01 eV, extrapolated to none. r²SCAN+rVV10 relaxed the slabs at a cutoff of 570 eV with the Γ point. rev-vdW-DF2, RPBE-D3, HSE06-D3 and ωB97M-V are self-consistent single points on those structures, at 510 eV (570 for ωB97M-V). D3 is the dftd3 library's, with zero damping for RPBE and Becke–Johnson damping for HSE06. The free adsorbate is in a box, at Γ, relaxed from a conformer that the learned potential OrbMol chose. The DFT code's cutoffs are the middle of a smooth edge, and its single points have its search for lower electronic states. The slab's runs have no spin, and that with the adsorbate was tested for a magnetic state.", "slab": "The slab was cut from the bulk crystal, with 3 trilayers, of which the lowest is held. Its back is bare and relaxed. Its cell has 72 O and 48 Y, and one adsorbate on one side, which is 0.52 per nm².", "search": "The learned potential PET-MAD with D3 and another learned potential proposed poses from 240 starts and 48 further moves. DFT took a few steps in 10 trials, and went on to relax 4. The search was for the whole molecule, and didn't look for its reactions, whose products may lie much lower. Starts were put in contact, so a barrier may lie between the gas and a structure here.", "known_errors": "Against 25 measured energies of small molecules on bare MgO, TiO₂ and ZnO, r²SCAN+rVV10 passed our check. It missed them by 0.12 eV on average (20% of their mean), always binding too strongly, and changes between like cases by 0.08 eV (23%). The other methods' errors in the energies were 9% in rev-vdW-DF2, 17% in RPBE-D3, 24% in HSE06-D3 and 19% in ωB97M-V. None of those adsorbates had F, so this case counts as unchecked. In 76 adsorptions of molecules on silicon and, less often, its oxide and nitride, mostly weak ones, the mean differences from our values corrected to CCSD(T) were 8% (0.05 eV) for r²SCAN+rVV10, 10% for rev-vdW-DF2, 12% for ωB97M-V, 15% for RPBE-D3 and 17% for HSE06-D3. In 70 random cases, two searches that were at least as thorough as this one differed by over 0.05 eV in five (by up to 1.2 eV, or about 50%), and in a sixth only one of them found a minimum with the molecule whole. So a lower structure is missed in a few per cent or more. In 25 cases, 1.3 to 2 times the area moved the energy by 0.02 eV on average (1%), and 0.19 at most. In 27 cases on nine crystalline faces, a slab half as thick again moved it by 0.01 eV on average (1%) and 0.08 at most, but on rutile TiO₂(110) the thickness moved it by up to 0.3 eV (12%).", "adsorption_energy_eV": {"r²SCAN+rVV10": -0.7, "rev-vdW-DF2": -0.49, "RPBE-D3": -0.33, "HSE06-D3": -0.6, "ωB97M-V": -0.69}, "agreement": "The 5 functionals agree on the sign. They span 0.37 eV, or 53% of r²SCAN+rVV10's value.", "log10_of_the_desorption_rate_per_s": {"about": "Only an estimate, which takes the binding energy for the barrier. Its prefactor of 1e16 per second is assumed, and could be off by two or three powers of ten. Each 0.1 eV of error in the energy is about another, and r²SCAN+rVV10 mostly binds too strongly, so the true rate is probably higher, and may lie outside the range. A reaction may come first.", "150 °C": {"r²SCAN+rVV10": 8, "range_over_the_functionals": [8, 12]}, "300 °C": {"r²SCAN+rVV10": 10, "range_over_the_functionals": [10, 13]}}, "in_r²SCAN+rVV10": {"geometry": {"about": "A bond here is a distance within 0.4 Å of the sum of two covalent radii, or 0.3 Å with H.", "binding": "3 of its F are each bonded to 1 Y of the surface.", "bonds_to_the_surface": {"adsorbate F (which had bonds to 1 C) to surface Y (which had bonds to 5 O)": {"ang": [2.74, 2.77, 2.81], "bond_index_ICOBI": [0.09, 0.09, 0.07]}}, "height_of_its_lowest_F_over_the_outermost_O_ang": 0.93, "its_most_changed_bonds_free_and_adsorbed_ang": {"C–F": [[1.331, 1.352], [1.34, 1.359], [1.34, 1.324], [1.331, 1.317]]}, "largest_move_in_the_slab_but_for_H_ang": {"O": 0.02}, "shortest_distance_to_its_periodic_images_ang": 11.0}, "parts_of_the_energy_eV": {"straining_the_slab": 0.01, "straining_the_adsorbate": 0.04, "joining_the_two_in_those_shapes": -0.75}, "rVV10's_term_within_the_whole_eV": -0.37, "bader_charges_e": {"net_on_the_adsorbate's_atoms": -0.06, "at_its_closest_bonds_before_and_after": {"adsorbate F (which had bonds to 1 C)": [-0.66, -0.68], "surface Y (which had bonds to 5 O)": [2.17, 2.19]}}, "dipole_of_the_free_adsorbate_debye": 0.0, "shift_of_the_vacuum_level_on_adsorption_eV": -0.33, "structure": {"about": "In Å, from the slab's nearest atom, with z along the outward normal.", "cell_ang": [[14.966, 0.0, 0.0], [-7.483, 12.961, 0.0], [0.0, 0.0, 29.0]], "adsorbate": ["F 0.97 1.68 4.27", "C -0.06 1.51 3.47", "F 0.30 1.74 2.18", "C -1.37 2.30 3.87", "F -1.27 2.94 5.02", "F -1.80 3.13 2.91", "C -2.16 0.94 3.97", "F -3.10 0.78 3.04", "F -2.65 0.69 5.18", "C -0.83 0.15 3.65", "F -0.38 -0.60 4.65", "F -0.91 -0.59 2.52"], "nearest_atoms_of_the_slab": ["Y 0.00 0.00 0.00", "Y -2.28 3.50 0.21", "O 1.45 1.59 -0.57", "Y 1.89 3.60 0.35", "O -4.17 2.60 0.78", "O -0.52 -2.23 -0.13", "Y -4.05 0.55 -0.01", "O -1.87 1.21 -0.13", "O 1.82 -0.93 0.81", "O -2.37 5.66 0.80", "O 3.48 2.40 1.25", "O -0.20 4.17 -0.40"]}}, "orbital_levels_from_the_vacuum_eV": {"about": "A thin slab's edges differ from a thick crystal's, and may be those of either face. An empty level within 1.2 eV of the vacuum is left out.", "r²SCAN+rVV10": {"clean_slab_over_the_whole_zone": {"highest_filled": -5.7, "lowest_empty": -2.19}, "free_adsorbate": {"highest_filled": -8.22, "lowest_empty": -1.9}, "with_the_adsorbate_on_the_mesh": {"highest_filled": -5.38, "lowest_empty": -3.0, "shares_of_those_on_the_adsorbate": [0.0, 0.96]}}, "HSE06": {"clean_slab_over_the_whole_zone": {"highest_filled": -6.37, "lowest_empty": -1.99}, "free_adsorbate": {"highest_filled": -9.23, "lowest_empty": -1.52}, "with_the_adsorbate_on_the_mesh": {"highest_filled": -6.05, "lowest_empty": -2.56, "shares_of_those_on_the_adsorbate": [0.0, 0.96]}}}, "runs_below": "They are those on the slab with its adsorbate, and any that ran out of memory. The references' had like inputs, and are left out with their warnings. The first steps were stopped after six on purpose, which the DFT code can call a failure.", "run_times": ["relaxations with a learned potential, and not DFT (132 atoms): 26 s on one shared H100.", "search for poses with the learned potential PET-MAD-S 1.6.0 and D3 (132 atoms): 1,710 s on 16 vCPUs (AMD EPYC).", "r²SCAN+rVV10 first steps from several poses in the DFT code, 3 runs (132 atoms): 326 to 996 s each on 8 vCPUs (AMD EPYC, Intel Xeon).", "r²SCAN+rVV10 relaxation, 4 runs (132 atoms): 54 to 1,057 s each on 8 vCPUs (AMD EPYC, Intel Xeon).", "r²SCAN+rVV10 single point, 2 runs (132 atoms): 454 to 608 s each on 16 vCPUs (Intel Xeon).", "rev-vdW-DF2 and RPBE single points (132 atoms): 61 s on 8 vCPUs (AMD EPYC).", "HSE06 single point (132 atoms): 734 s on 8 vCPUs (AMD EPYC).", "run in the DFT code that needed more memory: 825 s on 8 vCPUs (AMD EPYC).", "ωB97M-V single point (132 atoms): 2,054 s on 16 vCPUs (AMD EPYC)."]}